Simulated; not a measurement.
{"formula": "BaFe2As2", "space_group": "I4/mmm", "property": "band gap", "method": {"name": "HSE06, without phonons or spin–orbit coupling", "program": "dft", "known_error": "In our tests on 44 magnetic insulators of 3d metals, HSE06 missed the measured gap, mostly an edge of absorption, by 0.7 eV on average, and was usually too wide."}, "notes": ["Whether the gap is direct is judged in the zone of the magnetic cell, which is twice as large as the crystal's primitive cell and folds its bands.", "HSE06 can open a false gap in a magnetic chalcogenide, pnictide or intermetallic compound of V, Cr, Fe, Co or Ni that is really a metal, or make a real gap far too wide: in one of our tests three times the measured one.", "The remaining notes are on the crystal's structure and ground state.", "In square sheets of Fe in tetrahedra, r²SCAN gives moments that are too large, and often a gap. Real crystals with such sheets are mostly metals, with smaller moments or, as in FeSe and LiFeAs, no magnetic order.", "r²SCAN can give a metal moments that are too large, or that the real one lacks, and can choose the wrong order."], "caution": "The crystal's structure or ground state is in some doubt; see the notes after the results.", "values": {"band_gap_eV": 0.34, "gap_type": "indirect", "least_direct_gap_eV": 0.58}, "measured": ["Measured on BaFe2As2 (phase not stated): band gap 0 eV (a metal, no gap)."], "structure": {"cell": {"a": 4.038, "c": 13.198}, "sites": [["Ba", "2a", 0, 0, 0], ["Fe", "4d", 0, 0.5, 0.25], ["As", "4e", 0, 0, 0.3546]], "relaxed_in": "r²SCAN", "starting_structure": "a measured one from the Crystallography Open Database"}, "ground_state": {"method": "r²SCAN", "program": "dft", "energy_above_hull_meV_per_atom": 0, "band_gap_eV": 0.0, "magnetic_order": "antiferromagnetic"}, "notes_on_the_results": {"notes": ["The remaining notes are on the crystal's structure and ground state.", "Its volume ends 5% larger than in the measured structure from which it began, which is beyond the usual error.", "In its magnetic order, a distortion strains the crystal by up to 2.2%, which is averaged out in the structure that is given."]}, "run_times": {"this_property": ["HSE06 single point with band energies, 3 runs (10 atoms, 90 k-points, spin-polarised): from 8.3 min (bands at 4 k-points) to 12 min (bands at 11 k-points) on 16 vCPUs, summing to 31 min.", "HSE06 single point (10 atoms, 90 k-points, spin-polarised): 4.7 min on 16 vCPUs (Intel Xeon).", "Together these used 9.5 vCPU-hours."]}}